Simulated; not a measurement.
{"formula": "CaEu2NbO6", "space_group": "P2_1/c", "property": "orbital make-up of the electronic states", "method": {"name": "r²SCAN, with Löwdin's projections of the states", "program": "our DFT code", "known_error": "In our tests on 61 crystals, our DFT code and VASP agreed within 0.05 eV on a centre and 1 point on a share nine times in ten, but another choice of orbitals often changes a share by 10 to 60% of itself, and typically moves a centre by 0.1 eV, or by 0.3 for an early metal's d and 0.7 for a metal's p."}, "notes": ["Our DFT code projects the states on free atoms' orbitals, made orthogonal by Löwdin's method, and our own script averages over energy, so counts and shares are approximate.", "A shell's centre is the mean energy of the middle 80% of its filled states, over all its element's atoms, and its marks are the means around their 10% and 90% points. Its count includes its share of the bonds, so a formally empty shell has one too.", "What a shell has below the lowest energy that is counted, as in the 2s bands of N, O and F, is left out, so its count can be short.", "Energies are from the Fermi level, and states are counted down to −12 eV. A shell may have gaps between its marks, so its centre is a mean and needn't be a level. Weight in a distant band can pull a mark far out, and the centre too.", "Densities of states are of both spins, and are converged to about 5%, except beside narrow peaks and in dips. Those at the Fermi level are averaged over about 0.1 eV, so beside a steep edge they take in its tail.", "The rest of the states lies in shells that aren't named, such as most elements' outer s, or in no orbital, as between the atoms. Most metals' empty p shells aren't projected on, so their neighbours' counts and shares take in part of that weight.", "The empty d shell of Ca is projected on for the shares, and not for the counts.", "The d shells of Ca and Eu are wide enough to take in part of the neighbours' states, so their weight in the filled states and at the Fermi level can be too high.", "These states are calculated without spin–orbit coupling, which would split Eu 4f.", "The remaining notes are on the crystal's structure and ground state.", "r²SCAN can make the volume of a compound of divalent Eu 5% too small. It also binds trivalent Eu too weakly, by about 0.6 eV for each Eu atom beyond its usual error, in our test against measurement.", "r²SCAN can choose the wrong magnetic order in a metal."], "caution": "The crystal's structure or ground state is in some doubt; see the notes after the results.", "structure": {"cell": {"a": 5.656, "b": 5.922, "c": 9.89, "beta": 124.55}, "sites": [["Ca", "2a", 0, 0, 0], ["Eu", "4e", 0.2316, 0.0566, 0.7455], ["Nb", "2d", 0.5, 0, 0.5], ["O", "4e", 0.1607, 0.1777, 0.4487], ["O", "4e", 0.26, 0.7183, 0.4327], ["O", "4e", 0.3836, 0.0504, 0.2697]], "relaxed_in": "r²SCAN", "starting_structure": "a guess, made by putting other elements into another crystal's structure, and relaxing or resizing it with learned potentials"}, "values": {"filled_shells": {"Eu 5d": {"electrons_per_atom": 1.0, "centre_eV": -4.37, "lower_mark_eV": -5.7, "upper_mark_eV": -3.0}, "Eu 4f": {"electrons_per_atom": 6.5, "centre_eV": -0.69, "lower_mark_eV": -1.1, "upper_mark_eV": -0.3}, "Nb 4d": {"electrons_per_atom": 2.5, "centre_eV": -5.49, "lower_mark_eV": -5.9, "upper_mark_eV": -4.6}, "O 2p": {"electrons_per_atom": 4.9, "centre_eV": -3.91, "lower_mark_eV": -5.6, "upper_mark_eV": -2.7}}, "states_at_the_fermi_level_per_eV_per_atom": 1.04, "mean_states_per_eV_per_atom_in_ranges_from_the_fermi_level": {"−1.5 to 0 eV": 0.87, "−0.3 to 0 eV": 0.33, "0 to 0.3 eV": 0.33, "0 to 1.5 eV": 0.067}, "shares_at_the_fermi_level_percent": {"Eu 4f": 95, "O 2p": 3, "the rest": 1}, "states_at_the_fermi_level_per_eV_per_atom_of_its_element": {"Ca 3d": 0.011, "Eu 5d": 0.019, "Eu 4f": 4.96, "Nb 4d": 0.031, "O 2p": 0.051}}, "ground_state": {"method": "r²SCAN", "program": "our DFT code", "energy_above_hull_meV_per_atom": 0, "magnetic_order": "antiferromagnetic", "kind_of_order_is_decided_in_this_method": false}, "notes_on_the_results": {"notes": ["Within 1.5 eV of the Fermi level the density of states, per eV and atom and averaged over about 0.1 eV, is highest (2.99) at −0.50 eV. It stays above half of that from −0.58 to −0.43 eV. Within 1.5 eV of the Fermi level it is lowest (0.000) at +0.95 eV.", "The remaining notes are on the crystal's structure and ground state.", "Its Eu has a moment of about 6 μB, which marks it as trivalent, or nearly so. The real trivalent ion has no moment in its ground state, since its orbital moment, which is left out here, cancels its spin. r²SCAN also puts its one empty majority-spin 4f level at or just above the Fermi level, which closes any real gap or makes it far too narrow.", "The magnetic order is undecided, since the lowest states are too close to rank with confidence.", "r²SCAN puts europium's filled 4f states too high, which often closes a gap. In that functional the crystal's electrons nearly fill whole bands, so the real one may well be a semiconductor."]}, "run_times": {"this_property": ["Our DFT code, r²SCAN single point with density of states, 2 runs (20 atoms, 210 k-points, 1,056-point k-mesh for the density of states, spin-polarised): 8.5 to 12 min each on 16 vCPUs (Intel Xeon).", "Of these, the runs added for the analysis of the shells (methods run: r²SCAN) used 3.1 vCPU-hours.", "Of these, the runs added for the analysis of the Fermi level (methods run: r²SCAN) used 2.3 vCPU-hours.", "A calculation may also rest on runs that weren't added for it."]}}